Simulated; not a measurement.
{"formula": "LiBa2Si3", "space_group": "Fddd", "property": "spin–orbit splittings at the band edges", "method": {"name": "r²SCAN with spin–orbit coupling", "program": "dft", "known_error": "In our tests on 11 semiconductors with no atom heavier than tellurium, r²SCAN's split-off energies were typically 5% under the measured ones (in Carrier and Wei, arXiv:cond-mat/0403409), while its gaps are usually too narrow, and its spin splittings have had only one test against measurement (Sakano et al., arXiv:1205.3005)."}, "notes": ["The bands, and so the gap, were made self-consistent with spin–orbit coupling, with no atom moved.", "The crystal has an inversion, which with time reversal keeps every level twofold, so no band's spins are split.", "Coordinates of k are in the reciprocal axes of the conventional cell."], "caution": "The crystal's structure or ground state is in some doubt; see the notes after the results.", "structure": {"origin_choice": 2, "cell": {"a": 8.743, "b": 15.2, "c": 19.535}, "sites": [["Li", "16f", 0.125, 0.2926, 0.125], ["Ba", "16g", 0.125, 0.125, 0.0007], ["Ba", "16g", 0.125, 0.125, 0.4997], ["Si", "16f", 0.125, 0.4677, 0.125], ["Si", "32h", 0.1112, 0.2966, 0.8788]], "relaxed_in": "r²SCAN", "starting_structure": "a calculated one from the Materials Project"}, "values": {"r²SCAN_gap_without_the_coupling_eV": 0.22, "r²SCAN_gap_with_the_coupling_eV": 0.22, "valence_top_at": "Γ", "conduction_bottom_at": "near k = (0, 0, 0.67)", "valence_spin_splitting_meV": 0, "valence_spin_splitting_coefficient_α_eV_Å": 0, "conduction_spin_splitting_meV": 0, "conduction_spin_splitting_coefficient_α_eV_Å": 0}, "ground_state": {"method": "r²SCAN", "program": "dft", "energy_above_hull_meV_per_atom": 0, "magnetic_order": "none"}, "notes_on_the_results": {"notes": ["Without the coupling, neither edge is a threefold level that lies clear of the other bands, so no split-off energy is given.", "The remaining notes are on the crystal's structure and ground state.", "Learned potentials relaxed some other structures of this formula and put them higher, and DFT didn't calculate them, so one may still be lower.", "In r²SCAN, a gap as narrow as this crystal's is often half the real one, or less."]}, "run_times": {"this_property": ["r²SCAN+SOC single point with band energies (24 atoms, 3×3×3 k-mesh, with a search for the band edges over many further k-points): 23 s on 16 vCPUs (AMD EPYC)."]}}